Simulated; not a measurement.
{"material": "amorphous In₅₆Si₂₆Ga₁₀W₈ oxide", "family": "amorphous oxide semiconductors", "design": {"base": "In", "second": "W", "second_percent": 8, "third": "Si", "third_percent": 26, "fourth": "Ga", "fourth_percent": 10}, "nominal_atomic_percent": {"Ga": 3.64, "In": 20.36, "O": 63.64, "Si": 9.45, "W": 2.91}, "method": "One cell of this glass, which learned potentials quenched from the melt and DFT then relaxed. One cell's values scatter about the glass's. Springs kept the hot anions from pairing. So fast a quench leaves more disorder than a real glass has, and the composition may really crystallise or unmix. VASP then calculated the cells in r²SCAN+rVV10 at one k-point, without spin. A cell counts as relaxed if no force is over 0.15 eV/Å. A learned potential proposes how the ions follow a strain or a field, and directions in which it slides are pinned. That can leave one cell's modulus a fifth too high. The moduli are Voigt's averages, an upper bound. Neighbours are counted within 1.32 times the cation's usual distance to its three nearest anions, and their means are over the cations. The mean bond length averages each kind of bond's median. The formation energy is from the elements' crystals and molecules, whose runs had their own cutoff and k-meshes, with no correction. The electrons' responses are plain r²SCAN's. The spectrum is of independent electrons on a finer mesh, with the empty bands raised by HSE06's shift. Tauc's line is fitted where α is 30,000 to 200,000 per cm, and no gap is given where it ends well below the cells' lowest transitions. The index is at 633 nm, from ε∞ in a finite field, with that spectrum's dispersion.", "check_against_measurements": {"summary": "Against measurements on dense films and bulk glasses of oxides and oxynitrides, this method's mean error, and its root-mean-square error in a change, were: density 1% low and 5% (45 cases); Young's modulus 18% low and 21% (29 cases); index 1% high and 3% (34 cases); dielectric constant κ 3% low and 37% (76 cases); Tauc gap 13% low and 23% (31 cases, and 1 with no value). Over amorphous materials of all sorts, they were 1% high and 2% for 50 bond lengths, and 1% high and 13% for 53 coordination numbers. No formation energy or thermal conductivity was compared.", "properties": {"density": {"bar": "met", "least_change_taken_as_resolved": "12%"}, "Young's modulus": {"bar": "missed, with an error in a change of 21% (23% among films), against a bar of 11% and 64% for predicting no change", "least_change_taken_as_resolved": "26%"}, "refractive index": {"bar": "missed, with an error in a change of 4.1% among films, against a bar of 3.5% and 19% for predicting no change", "least_change_taken_as_resolved": "7%"}, "dielectric constant κ": {"bar": "missed, with an error in a change of 37% (45% among films), against a bar of 15% and 90% for predicting no change", "least_change_taken_as_resolved": "57%"}, "mean bond length": {"bar": "missed, with an error in a change of 2.7% among films, against a bar of 2% and 22% for predicting no change", "least_change_taken_as_resolved": "4%"}, "mean coordination number": {"bar": "missed, with an error in a change of 13% (15% among films), against a bar of 10% and 69% for predicting no change", "least_change_taken_as_resolved": "17%"}}}, "atoms_in_the_cell": {"Ga": 4, "In": 20, "O": 63, "Si": 9, "W": 3}, "density_g_per_cm3": 5.658, "youngs_modulus_gpa": 90.484, "mean_coordination": 5.167, "mean_bond_length_angstrom": 2.006, "formation_energy_ev_per_atom": -2.181, "bulk_modulus_gpa": 67.858, "shear_modulus_gpa": 35.407, "failures": [], "structure_from_the_learned_potential": {"cubic_cell_side_angstrom": 10.93, "positions_angstrom": {"Ga": [[0.765, 3.044, 7.661], [7.507, 0.716, 1.555], [2.614, 8.11, 9.605], [9.401, 7.282, 6.056]], "In": [[8.669, 3.966, 1.847], [8.237, 7.063, 0.768], [0.331, 7.16, 3.674], [2.934, 0.216, 8.026], [4.062, 7.209, 4.127], [10.734, 1.308, 3.161], [0.304, 5.894, 8.411], [7.672, 2.841, 4.734], [2.074, 8.49, 6.219], [6.294, 0.673, 9.58], [3.176, 4.641, 9.17], [6.359, 3.722, 9.948], [2.642, 4.009, 2.906], [6.615, 8.154, 8.961], [5.88, 5.603, 6.896], [4.066, 2.627, 6.356], [9.304, 1.797, 9.419], [2.103, 9.001, 1.693], [3.859, 1.579, 0.453], [5.424, 5.807, 1.296]], "O": [[9.389, 5.985, 7.398], [3.969, 5.579, 2.707], [2.378, 2.161, 7.423], [9.028, 0.046, 2.511], [8.096, 8.442, 6.518], [9.605, 8.806, 0.876], [8.148, 0.685, 10.794], [6.692, 1.65, 2.929], [4.041, 8.996, 5.408], [2.182, 8.281, 3.706], [4.818, 8.238, 2.446], [7.33, 4.883, 0.556], [7.271, 5.185, 8.652], [6.472, 10.105, 1.565], [1.106, 8.981, 10.521], [10.002, 10.499, 9.384], [0.204, 1.406, 5.126], [7.324, 2.31, 8.755], [0.271, 7.446, 5.766], [10.603, 6.529, 10.348], [1.177, 4.054, 9.154], [3.731, 10.434, 1.114], [4.454, 0.473, 6.502], [4.226, 1.117, 9.345], [9.246, 2.727, 3.314], [9.639, 3.674, 8.306], [1.404, 10.491, 6.586], [10.724, 1.441, 7.704], [0.502, 10.374, 2.158], [2.908, 3.832, 5.036], [7.226, 10.367, 8.037], [7.274, 4.492, 3.455], [5.99, 6.353, 4.898], [2.914, 9.095, 8.132], [6.147, 7.49, 0.189], [5.907, 1.988, 0.338], [4.055, 2.44, 2.468], [9.788, 5.743, 1.704], [0.927, 4.65, 6.632], [2.858, 6.4, 5.771], [1.168, 5.252, 3.983], [1.108, 2.664, 2.246], [7.937, 1.14, 5.926], [4.566, 4.563, 10.68], [1.201, 4.672, 0.8], [1.025, 7.127, 1.646], [10.209, 2.793, 0.285], [5.455, 2.64, 4.817], [8.76, 6.356, 4.61], [1.993, 2.203, 10.807], [5.56, 9.654, 10.029], [8.51, 8.028, 9.752], [2.277, 6.489, 8.859], [9.756, 10.31, 6.27], [10.858, 8.139, 8.28], [9.831, 8.62, 3.463], [4.531, 0.307, 3.895], [5.273, 7.26, 7.849], [3.517, 8.032, 0.245], [4.626, 4.123, 7.704], [7.085, 6.833, 2.531], [7.629, 4.229, 6.352], [6.42, 10.033, 5.235]], "Si": [[9.942, 9.638, 2.25], [7.323, 6.058, 3.944], [0.063, 0.447, 6.392], [0.237, 6.004, 0.832], [1.926, 5.087, 5.432], [0.858, 3.037, 0.632], [4.811, 10.396, 5.268], [8.485, 4.631, 7.692], [5.157, 1.758, 3.464]], "W": [[7.861, 10.313, 6.381], [5.116, 9.132, 0.911], [10.292, 8.841, 9.806]]}}, "structure_relaxed_by_dft": {"cubic_cell_side_angstrom": 10.879, "positions_angstrom": {"Ga": [[0.657, 3.02, 7.605], [7.414, 0.769, 1.491], [2.675, 7.968, 9.541], [9.346, 7.259, 6.064]], "In": [[8.621, 3.971, 1.829], [8.197, 7.05, 0.748], [0.267, 7.118, 3.662], [2.905, 0.201, 8.033], [4.039, 7.175, 4.117], [10.698, 1.342, 3.078], [0.329, 5.9, 8.354], [7.647, 2.854, 4.706], [2.052, 8.458, 6.154], [6.265, 0.643, 9.52], [3.036, 4.328, 9.259], [6.297, 3.718, 9.878], [2.621, 3.977, 2.88], [6.64, 8.114, 8.829], [5.742, 5.581, 6.891], [4.041, 2.604, 6.387], [9.234, 1.762, 9.346], [2.106, 8.976, 1.708], [3.899, 1.55, 0.509], [5.389, 5.77, 1.291]], "O": [[9.345, 5.942, 7.381], [3.946, 5.543, 2.713], [2.354, 2.201, 7.515], [8.976, 0.107, 2.451], [8.021, 8.385, 6.573], [9.572, 8.777, 0.865], [8.134, 0.614, 10.695], [6.683, 1.635, 2.981], [4.037, 8.937, 5.409], [2.142, 8.25, 3.741], [4.796, 8.205, 2.45], [7.309, 4.868, 0.526], [7.208, 5.2, 8.608], [6.43, 10.065, 1.531], [1.15, 8.913, 10.471], [10.031, 10.472, 9.348], [0.223, 1.426, 5.049], [7.237, 2.309, 8.702], [0.269, 7.382, 5.749], [10.549, 6.544, 10.295], [0.972, 4.001, 9.163], [3.698, 10.37, 1.083], [4.445, 0.457, 6.527], [4.214, 1.122, 9.333], [9.258, 2.793, 3.312], [9.518, 3.58, 8.181], [1.444, 10.468, 6.494], [10.645, 1.378, 7.615], [0.505, 10.345, 2.137], [2.875, 3.762, 5.025], [7.25, 10.367, 7.984], [7.211, 4.49, 3.424], [5.953, 6.348, 4.898], [2.85, 9.025, 8.097], [6.126, 7.435, 0.167], [5.965, 1.925, 0.403], [4.063, 2.436, 2.48], [9.747, 5.749, 1.709], [0.909, 4.621, 6.611], [2.867, 6.338, 5.768], [1.16, 5.222, 3.961], [1.156, 2.626, 2.119], [7.955, 1.156, 5.891], [4.526, 4.469, 10.697], [1.203, 4.715, 0.788], [1.021, 7.139, 1.666], [10.19, 2.757, 0.229], [5.432, 2.637, 4.854], [8.728, 6.342, 4.588], [2.185, 2.447, 10.674], [5.523, 9.578, 9.935], [8.491, 8.016, 9.688], [2.315, 6.307, 8.899], [9.745, 10.205, 6.147], [10.834, 8.105, 8.206], [9.756, 8.628, 3.461], [4.484, 0.317, 3.915], [5.183, 7.26, 7.834], [3.523, 7.936, 0.268], [4.588, 4.06, 7.779], [7.056, 6.834, 2.52], [7.531, 4.248, 6.3], [6.406, 9.994, 5.194]], "Si": [[9.877, 9.635, 2.233], [7.276, 6.053, 3.933], [0.076, 0.43, 6.288], [0.238, 6.032, 0.832], [1.918, 5.042, 5.412], [0.886, 3.096, 0.516], [4.791, 10.341, 5.273], [8.401, 4.614, 7.637], [5.142, 1.76, 3.501]], "W": [[7.857, 10.276, 6.316], [5.106, 9.049, 0.876], [10.291, 8.802, 9.759]]}}, "run_times": ["melt and quench on the learned potential PET-MAD-S 1.6 (with VASP's single points, to correct its pressure), 6 runs (99 to 102 atoms): 2,897 to 5,956 s each on 16 vCPUs (AMD EPYC, Intel Xeon).", "r²SCAN+rVV10 relaxation in VASP, 6 runs (99 to 102 atoms): 1,031 to 24,313 s each on 16 vCPUs (AMD EPYC).", "r²SCAN response to a field in VASP, 4 runs (99 to 102 atoms): 1,407 to 3,746 s each on 16 vCPUs (AMD EPYC, Intel Xeon).", "r²SCAN+rVV10 force constants in VASP, 4 runs (99 to 102 atoms): 1,131 to 5,657 s each on 16 vCPUs (AMD EPYC).", "r²SCAN+rVV10 elastic constants in VASP, 6 runs (99 to 102 atoms): 2,705 to 4,080 s each on 16 vCPUs (AMD EPYC, Intel Xeon).", "HSE06 levels in VASP, 4 runs (99 to 102 atoms): 278 to 337 s each on 16 vCPUs (AMD EPYC).", "r²SCAN optical spectrum in VASP, 4 runs (99 to 102 atoms): 1,106 to 1,940 s each on 16 vCPUs (AMD EPYC, Intel Xeon)."]}